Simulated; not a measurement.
{"formula": "CrNiRu", "space_group": "P2_1/m", "property": "magnetocrystalline anisotropy and orbital moments", "method": {"name": "r²SCAN with spin–orbit coupling, in the projected form, by second variation, summed by tetrahedra", "program": "dft", "known_error": "On 20 ferromagnetic metals in our tests, given their measured structures and orders, it had the measured easy direction for 16 and the anisotropy constant within a factor of two for 10, but another order can reverse its sign. r²SCAN has no unique form for spins that can tilt. On 60 random magnets with small cells, in the DFT code but with smearing, older PAW data and coarser k-meshes, the spin–orbit part in its multicollinear form, which we trust less, differed from the projected form's by a median of 21%, and had the other sign for 6. In the projected form, second variation came within 10% of self-consistent runs for 56 of the 58 of those that had both."}, "notes": ["In the calculated order, spins are opposed in all of the Cr–Cr pairs at 2.61 Å and in none at 3.61 Å. The real crystal's pattern can be another.", "The anisotropy is for 0 K, and includes the dipolar energy. We haven't tested the orbital moments against measurements.", "The remaining notes are on the crystal's structure and ground state.", "r²SCAN puts the magnetic metals Cr, Fe and Co too low in energy beside many of their compounds, so one that has been made can seem unstable, most of all where that element is among its competing phases.", "r²SCAN can give a metal moments that are too large, or that the real one lacks, and can choose the wrong order."], "caution": "Some of these results are doubtful; see the notes after them.", "structure": {"cell": {"a": 4.477, "b": 4.138, "c": 4.56, "beta": 119.79}, "sites": [["Cr", "2e", 0.003, 0.25, 0.1768], ["Ni", "2e", 0.3505, 0.25, 0.847], ["Ru", "2e", 0.6743, 0.25, 0.489]], "relaxed_in": "r²SCAN", "starting_structure": "a calculated one from the Alexandria database"}, "values": {"anisotropy_constant_MJ_per_m3": 0.039, "anisotropy_energy_meV_per_magnetic_atom": 0.0088, "easy_axis": "b", "hard_axis": "[−0.62 0 1]", "direction_is_clear_of_the_k_point_error": false, "orbital_moments_μB": {"spins along b": {"Cr": -0.004, "Ru": 0.024}, "spins along [1 0 0.83]": {"Cr": -0.005, "Ru": 0.027}}}, "ground_state": {"method": "r²SCAN", "program": "dft", "energy_above_hull_meV_per_atom": 88, "magnetic_order": "antiferromagnetic"}, "notes_on_the_results": {"notes": ["Spin–orbit coupling is added to the collinear state by second variation. In r²SCAN the spin moments within atomic spheres are Cr ±2.16, Ru ±0.55 μB. The magnetic atoms are taken to be those of Cr.", "The easiest direction comes out as b. Spins along [1 0 0.83] cost 0.0088 meV per magnetic atom more, and along [−0.62 0 1], the hardest, 0.0968. The barrier between the first two is K = 0.039 MJ/m³, to within about 0.028 from the k-points and how they are summed. K is too near its error, so which direction is easier isn't settled.", "In meV per magnetic atom, the energy along [1 0 0.83] less that along b is made of +0.0278 from spin–orbit coupling in second variation with smearing, −0.0002 from removing the smearing and −0.0187 from the dipolar fields between the atoms (without a sample's shape). Half the change in each element's spin–orbit energy is Cr +0.0050, Ni +0.1368, Ru −0.1113. That splits what two elements cause together equally between them, and would add up to the first part if second order were exact.", "Orbital moments are means over a site's atoms, projected on orthogonalised (Löwdin) atomic orbitals, in second variation, and positive where parallel to the atom's spin.", "The elements' parts nearly cancel, so second variation may be far off a self-consistent result.", "The dipolar part is summed over the spin density of the run without spin–orbit coupling. It leaves out each atom's field on itself, taking an atom to be all the points that lie nearest to it. With touching spheres as the atoms, it would be −0.0192 meV per magnetic atom, in place of −0.0187.", "In its projected form, r²SCAN sees the spin density only along the direction that is being tested, so a tilt of the spins away from that direction has no exchange field.", "The finest k-mesh has 2,304 points. The directions' energies are summed on it by tetrahedra, which have no smearing but converge more slowly with the k-mesh. The density, the spin and orbital moments and the elements' shares have a Gaussian smearing of 0.1 eV. The PAW data and the cutoff, of 528 eV, are the defaults of the DFT code."]}, "run_times": {"this_property": ["r²SCAN single point (12 atoms, 288 k-points, spin-polarised): 88 s on 8 vCPUs (Intel Xeon).", "NumPy and SciPy, dipolar sum over the spin density: 11 s on 8 vCPUs (Intel Xeon).", "r²SCAN single point with force-theorem magnetic anisotropy, continued from the converged state (12 atoms, 288 k-points, 2,304-point k-mesh for the non-self-consistent bands, spin-polarised): 13 min on 8 vCPUs (Intel Xeon).", "Together these used 2.0 vCPU-hours."]}}